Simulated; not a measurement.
{"series": "On ScF₃(100) at its sixfold site, one Sc atom takes one Br after another", "what_changes": "their number", "about": "These values are gathered from the members' own records, and the series may have further members that aren't given here. A pair of members is compared in the methods that have both. The methods disagree on it if two put it in opposite orders, each by more than any stated margin, and it's otherwise too close to tell if one is within that margin. Signs are counted likewise. A percentage is null where the mean size is within the margin. Agreement between methods doesn't show that they're right.", "quantities": [{"quantity": "the energy to take up the last ligand from its acid, in eV", "methods_and_checks": ["A model of a step in thermal atomic layer etching. Materials and reagents are varied systematically, so this pair needn't be a known or workable etch. Each value is the energy of its equation's right side less the left, so a large positive one is a very unfavourable step. What isn't in square brackets is a gas. Each gas is the one written molecule, though some would condense or form dimers, as those of Al and Ga do strongly. Plane-wave PAW DFT, with no zero-point terms. Learned potentials proposed the structures, r²SCAN+rVV10 converged them, and any other method is a single point on those. RPBE has no dispersion term, so can put a state that dispersion binds, as it does a large adsorbed molecule, far too high. This sort missed our check against the temperatures at which chlorosilanes and TiCl₄ begin to etch fluoride powders, which tests only an order. Over 17 cases, the energy of an atom's whole removal from one flat face in r²SCAN+rVV10 put 28 of 38 like pairs (74%) in the measured order, where the mark was 75% and chance gives 50%. Those cases rest on seven slabs, and no other ligand or sort of surface was tested. With two or more ligands on the atom, one search alone can miss a far lower form. "], "members": [{"member": "1", "note": "[surface] + HBr → [Sc with 1 Br] + HF. Its own record lists a doubt.", "r²SCAN+rVV10": -0.04, "HSE06-D3(BJ)": -0.08, "rev-vdW-DF2": 0.08, "RPBE": 0.28, "ωB97M-V": -0.09}, {"member": "2", "note": "[Sc with 1 Br] + HBr → [Sc with 2 Br] + HF. Its own record lists a doubt.", "r²SCAN+rVV10": -0.02, "HSE06-D3(BJ)": -0.01, "rev-vdW-DF2": 0.19, "RPBE": 0.65, "ωB97M-V": -0.01}, {"member": "3", "note": "[Sc with 2 Br] + HBr → [Sc with 3 Br] + HF. By a learned potential, the surface with 3 Br on its Sc atom and 3 F fewer is metastable by about 0.7 eV. Its own record lists a doubt.", "r²SCAN+rVV10": 0.65, "HSE06-D3(BJ)": 0.67, "rev-vdW-DF2": 0.82, "RPBE": 1.28, "ωB97M-V": 0.67}], "agreement": {"margin": 0.03, "all methods but RPBE": {"on_each_member's_sign": {"agree": 1, "disagree": 1, "too_close_to_tell": 1}, "on_each_pair's_order": {"agree": 2, "disagree": 0, "too_close_to_tell": 1}}, "all methods": {"on_each_member's_sign": {"agree": 1, "disagree": 1, "too_close_to_tell": 1}, "on_each_pair's_order": {"agree": 2, "disagree": 0, "too_close_to_tell": 1}}, "HSE06-D3(BJ) against r²SCAN+rVV10": {"on_each_member's_sign": {"agree": 2, "disagree": 0, "too_close_to_tell": 1}, "on_each_pair's_order": {"agree": 2, "disagree": 0, "too_close_to_tell": 1}, "mean_difference": -0.00333, "mean_absolute_difference_as_percent_of_the_mean_size": 9.9, "mean_absolute_difference_in_changes_between_members_as_percent_of_their_mean_size": 8.7}, "rev-vdW-DF2 against r²SCAN+rVV10": {"on_each_member's_sign": {"agree": 1, "disagree": 1, "too_close_to_tell": 1}, "on_each_pair's_order": {"agree": 2, "disagree": 0, "too_close_to_tell": 1}, "mean_difference": 0.167, "mean_absolute_difference_as_percent_of_the_mean_size": 70.4, "mean_absolute_difference_in_changes_between_members_as_percent_of_their_mean_size": 13.0}, "ωB97M-V against r²SCAN+rVV10": {"on_each_member's_sign": {"agree": 2, "disagree": 0, "too_close_to_tell": 1}, "on_each_pair's_order": {"agree": 2, "disagree": 0, "too_close_to_tell": 1}, "mean_difference": -0.00667, "mean_absolute_difference_as_percent_of_the_mean_size": 11.3, "mean_absolute_difference_in_changes_between_members_as_percent_of_their_mean_size": 10.1}, "RPBE against r²SCAN+rVV10": {"on_each_member's_sign": {"agree": 1, "disagree": 1, "too_close_to_tell": 1}, "on_each_pair's_order": {"agree": 2, "disagree": 0, "too_close_to_tell": 1}, "mean_difference": 0.54, "mean_absolute_difference_as_percent_of_the_mean_size": 228.2, "mean_absolute_difference_in_changes_between_members_as_percent_of_their_mean_size": 50.7}}}, {"quantity": "the energy for the atom to leave with its ligands, in eV", "methods_and_checks": ["A model of a step in thermal atomic layer etching. Materials and reagents are varied systematically, so this pair needn't be a known or workable etch. Each value is the energy of its equation's right side less the left, so a large positive one is a very unfavourable step. What isn't in square brackets is a gas. Each gas is the one written molecule, though some would condense or form dimers, as those of Al and Ga do strongly. Plane-wave PAW DFT, with no zero-point terms. Learned potentials proposed the structures, r²SCAN+rVV10 converged them, and any other method is a single point on those. RPBE has no dispersion term, so can put a state that dispersion binds, as it does a large adsorbed molecule, far too high. This sort missed our check against the temperatures at which chlorosilanes and TiCl₄ begin to etch fluoride powders, which tests only an order. Over 17 cases, the energy of an atom's whole removal from one flat face in r²SCAN+rVV10 put 28 of 38 like pairs (74%) in the measured order, where the mark was 75% and chance gives 50%. Those cases rest on seven slabs, and no other ligand or sort of surface was tested. With two or more ligands on the atom, one search alone can miss a far lower form. "], "members": [{"member": "1", "note": "[Sc with 1 Br] → [vacancy] + ScF₂Br. Its own record lists a doubt.", "r²SCAN+rVV10": 4.67, "HSE06-D3(BJ)": 5.15, "rev-vdW-DF2": 4.4, "RPBE": 4.02, "ωB97M-V": 4.75}, {"member": "2", "note": "[Sc with 2 Br] → [vacancy] + ScFBr₂. Its own record lists a doubt.", "r²SCAN+rVV10": 4.79, "HSE06-D3(BJ)": 5.2, "rev-vdW-DF2": 4.37, "RPBE": 3.52, "ωB97M-V": 4.89}, {"member": "3", "note": "[Sc with 3 Br] → [vacancy] + ScBr₃. By a learned potential, the surface with 3 Br on its Sc atom and 3 F fewer is metastable by about 0.7 eV. Its own record lists a doubt.", "r²SCAN+rVV10": 4.27, "HSE06-D3(BJ)": 4.58, "rev-vdW-DF2": 3.72, "RPBE": 2.42, "ωB97M-V": 4.38}], "agreement": {"margin": 0.03, "all methods but RPBE": {"on_each_member's_sign": {"agree": 3, "disagree": 0}, "on_each_pair's_order": {"agree": 2, "disagree": 0, "too_close_to_tell": 1}}, "all methods": {"on_each_member's_sign": {"agree": 3, "disagree": 0}, "on_each_pair's_order": {"agree": 2, "disagree": 1}}, "HSE06-D3(BJ) against r²SCAN+rVV10": {"on_each_member's_sign": {"agree": 3, "disagree": 0}, "on_each_pair's_order": {"agree": 3, "disagree": 0}, "mean_difference": 0.4, "mean_absolute_difference_as_percent_of_the_mean_size": 8.7, "mean_absolute_difference_in_changes_between_members_as_percent_of_their_mean_size": 32.7}, "rev-vdW-DF2 against r²SCAN+rVV10": {"on_each_member's_sign": {"agree": 3, "disagree": 0}, "on_each_pair's_order": {"agree": 2, "disagree": 0, "too_close_to_tell": 1}, "mean_difference": -0.413, "mean_absolute_difference_as_percent_of_the_mean_size": 9.0, "mean_absolute_difference_in_changes_between_members_as_percent_of_their_mean_size": 53.8}, "ωB97M-V against r²SCAN+rVV10": {"on_each_member's_sign": {"agree": 3, "disagree": 0}, "on_each_pair's_order": {"agree": 3, "disagree": 0}, "mean_difference": 0.0967, "mean_absolute_difference_as_percent_of_the_mean_size": 2.1, "mean_absolute_difference_in_changes_between_members_as_percent_of_their_mean_size": 5.8}, "RPBE against r²SCAN+rVV10": {"on_each_member's_sign": {"agree": 3, "disagree": 0}, "on_each_pair's_order": {"agree": 2, "disagree": 1}, "mean_difference": -1.26, "mean_absolute_difference_as_percent_of_the_mean_size": 27.5, "mean_absolute_difference_in_changes_between_members_as_percent_of_their_mean_size": 230.8}}}, {"quantity": "the energy of the whole removal from this site, in eV", "methods_and_checks": ["A model of a step in thermal atomic layer etching. Materials and reagents are varied systematically, so this pair needn't be a known or workable etch. Each value is the energy of its equation's right side less the left, so a large positive one is a very unfavourable step. What isn't in square brackets is a gas. Each gas is the one written molecule, though some would condense or form dimers, as those of Al and Ga do strongly. Plane-wave PAW DFT, with no zero-point terms. Learned potentials proposed the structures, r²SCAN+rVV10 converged them, and any other method is a single point on those. RPBE has no dispersion term, so can put a state that dispersion binds, as it does a large adsorbed molecule, far too high. This sort missed our check against the temperatures at which chlorosilanes and TiCl₄ begin to etch fluoride powders, which tests only an order. Over 17 cases, the energy of an atom's whole removal from one flat face in r²SCAN+rVV10 put 28 of 38 like pairs (74%) in the measured order, where the mark was 75% and chance gives 50%. Those cases rest on seven slabs, and no other ligand or sort of surface was tested. With two or more ligands on the atom, one search alone can miss a far lower form. "], "members": [{"member": "1", "note": "[surface] + HBr → [vacancy] + ScF₂Br + HF. Its own record lists a doubt.", "r²SCAN+rVV10": 4.63, "HSE06-D3(BJ)": 5.08, "rev-vdW-DF2": 4.48, "RPBE": 4.3, "ωB97M-V": 4.66}, {"member": "2", "note": "[surface] + 2 HBr → [vacancy] + ScFBr₂ + 2 HF. Its own record lists a doubt.", "r²SCAN+rVV10": 4.73, "HSE06-D3(BJ)": 5.11, "rev-vdW-DF2": 4.64, "RPBE": 4.46, "ωB97M-V": 4.78}, {"member": "3", "note": "[surface] + 3 HBr → [vacancy] + ScBr₃ + 3 HF. Its own record lists a doubt.", "r²SCAN+rVV10": 4.86, "HSE06-D3(BJ)": 5.17, "rev-vdW-DF2": 4.81, "RPBE": 4.64, "ωB97M-V": 4.94}], "agreement": {"margin": 0.03, "all methods but RPBE": {"on_each_member's_sign": {"agree": 3, "disagree": 0}, "on_each_pair's_order": {"agree": 2, "disagree": 0, "too_close_to_tell": 1}}, "all methods": {"on_each_member's_sign": {"agree": 3, "disagree": 0}, "on_each_pair's_order": {"agree": 2, "disagree": 0, "too_close_to_tell": 1}}, "HSE06-D3(BJ) against r²SCAN+rVV10": {"on_each_member's_sign": {"agree": 3, "disagree": 0}, "on_each_pair's_order": {"agree": 2, "disagree": 0, "too_close_to_tell": 1}, "mean_difference": 0.38, "mean_absolute_difference_as_percent_of_the_mean_size": 8.0, "mean_absolute_difference_in_changes_between_members_as_percent_of_their_mean_size": 60.9}, "rev-vdW-DF2 against r²SCAN+rVV10": {"on_each_member's_sign": {"agree": 3, "disagree": 0}, "on_each_pair's_order": {"agree": 3, "disagree": 0}, "mean_difference": -0.0967, "mean_absolute_difference_as_percent_of_the_mean_size": 2.0, "mean_absolute_difference_in_changes_between_members_as_percent_of_their_mean_size": 43.5}, "ωB97M-V against r²SCAN+rVV10": {"on_each_member's_sign": {"agree": 3, "disagree": 0}, "on_each_pair's_order": {"agree": 3, "disagree": 0}, "mean_difference": 0.0533, "mean_absolute_difference_as_percent_of_the_mean_size": 1.1, "mean_absolute_difference_in_changes_between_members_as_percent_of_their_mean_size": 21.7}, "RPBE against r²SCAN+rVV10": {"on_each_member's_sign": {"agree": 3, "disagree": 0}, "on_each_pair's_order": {"agree": 3, "disagree": 0}, "mean_difference": -0.273, "mean_absolute_difference_as_percent_of_the_mean_size": 5.8, "mean_absolute_difference_in_changes_between_members_as_percent_of_their_mean_size": 47.8}}}, {"quantity": "the energy of the whole removal from the bulk crystal, in eV", "methods_and_checks": ["A model of a step in thermal atomic layer etching. Materials and reagents are varied systematically, so this pair needn't be a known or workable etch. Each value is the energy of its equation's right side less the left, so a large positive one is a very unfavourable step. What isn't in square brackets is a gas. Each gas is the one written molecule, though some would condense or form dimers, as those of Al and Ga do strongly. Plane-wave PAW DFT, with no zero-point terms. Learned potentials proposed the structures, r²SCAN+rVV10 converged them, and any other method is a single point on those. RPBE has no dispersion term, so can put a state that dispersion binds, as it does a large adsorbed molecule, far too high. This sort missed our check against the temperatures at which chlorosilanes and TiCl₄ begin to etch fluoride powders, which tests only an order. Over 17 cases, the energy of an atom's whole removal from one flat face in r²SCAN+rVV10 put 28 of 38 like pairs (74%) in the measured order, where the mark was 75% and chance gives 50%. Those cases rest on seven slabs, and no other ligand or sort of surface was tested. With two or more ligands on the atom, one search alone can miss a far lower form. "], "members": [{"member": "1", "note": "[Sc's share of the crystal] + HBr → ScF₂Br + HF. Its own record lists a doubt.", "r²SCAN+rVV10": 3.82, "HSE06-D3(BJ)": 3.7, "rev-vdW-DF2": 3.4, "RPBE": 2.59, "ωB97M-V": 3.86}, {"member": "2", "note": "[Sc's share of the crystal] + 2 HBr → ScFBr₂ + 2 HF. Its own record lists a doubt.", "r²SCAN+rVV10": 3.92, "HSE06-D3(BJ)": 3.74, "rev-vdW-DF2": 3.56, "RPBE": 2.74, "ωB97M-V": 3.98}, {"member": "3", "note": "[Sc's share of the crystal] + 3 HBr → ScBr₃ + 3 HF. Its own record lists a doubt.", "r²SCAN+rVV10": 4.05, "HSE06-D3(BJ)": 3.79, "rev-vdW-DF2": 3.74, "RPBE": 2.92, "ωB97M-V": 4.14}], "agreement": {"margin": 0.03, "all methods but RPBE": {"on_each_member's_sign": {"agree": 3, "disagree": 0}, "on_each_pair's_order": {"agree": 3, "disagree": 0}}, "all methods": {"on_each_member's_sign": {"agree": 3, "disagree": 0}, "on_each_pair's_order": {"agree": 3, "disagree": 0}}, "HSE06-D3(BJ) against r²SCAN+rVV10": {"on_each_member's_sign": {"agree": 3, "disagree": 0}, "on_each_pair's_order": {"agree": 3, "disagree": 0}, "mean_difference": -0.187, "mean_absolute_difference_as_percent_of_the_mean_size": 4.7, "mean_absolute_difference_in_changes_between_members_as_percent_of_their_mean_size": 60.9}, "rev-vdW-DF2 against r²SCAN+rVV10": {"on_each_member's_sign": {"agree": 3, "disagree": 0}, "on_each_pair's_order": {"agree": 3, "disagree": 0}, "mean_difference": -0.363, "mean_absolute_difference_as_percent_of_the_mean_size": 9.2, "mean_absolute_difference_in_changes_between_members_as_percent_of_their_mean_size": 47.8}, "ωB97M-V against r²SCAN+rVV10": {"on_each_member's_sign": {"agree": 3, "disagree": 0}, "on_each_pair's_order": {"agree": 3, "disagree": 0}, "mean_difference": 0.0633, "mean_absolute_difference_as_percent_of_the_mean_size": 1.6, "mean_absolute_difference_in_changes_between_members_as_percent_of_their_mean_size": 21.7}, "RPBE against r²SCAN+rVV10": {"on_each_member's_sign": {"agree": 3, "disagree": 0}, "on_each_pair's_order": {"agree": 3, "disagree": 0}, "mean_difference": -1.18, "mean_absolute_difference_as_percent_of_the_mean_size": 30.0, "mean_absolute_difference_in_changes_between_members_as_percent_of_their_mean_size": 43.5}}}, {"quantity": "the energy to take up the last ligand from another reagent, in eV", "methods_and_checks": ["A model of a step in thermal atomic layer etching. Materials and reagents are varied systematically, so this pair needn't be a known or workable etch. Each value is the energy of its equation's right side less the left, so a large positive one is a very unfavourable step. What isn't in square brackets is a gas. Each gas is the one written molecule, though some would condense or form dimers, as those of Al and Ga do strongly. Plane-wave PAW DFT, with no zero-point terms. Learned potentials proposed the structures, r²SCAN+rVV10 converged them, and any other method is a single point on those. RPBE has no dispersion term, so can put a state that dispersion binds, as it does a large adsorbed molecule, far too high. This sort missed our check against the temperatures at which chlorosilanes and TiCl₄ begin to etch fluoride powders, which tests only an order. Over 17 cases, the energy of an atom's whole removal from one flat face in r²SCAN+rVV10 put 28 of 38 like pairs (74%) in the measured order, where the mark was 75% and chance gives 50%. Those cases rest on seven slabs, and no other ligand or sort of surface was tested. With two or more ligands on the atom, one search alone can miss a far lower form. "], "members": [{"member": "1", "note": "[surface] + SiBr₄ → [Sc with 1 Br] + SiFBr₃. Its own record lists a doubt.", "r²SCAN+rVV10": -0.59, "HSE06-D3(BJ)": -0.48, "rev-vdW-DF2": -0.4, "RPBE": -0.17, "ωB97M-V": -0.62}, {"member": "2", "note": "[Sc with 1 Br] + SiBr₄ → [Sc with 2 Br] + SiFBr₃. Its own record lists a doubt.", "r²SCAN+rVV10": -0.57, "HSE06-D3(BJ)": -0.41, "rev-vdW-DF2": -0.29, "RPBE": 0.19, "ωB97M-V": -0.55}, {"member": "3", "note": "[Sc with 2 Br] + SiBr₄ → [Sc with 3 Br] + SiFBr₃. By a learned potential, the surface with 3 Br on its Sc atom and 3 F fewer is metastable by about 0.7 eV. Its own record lists a doubt.", "r²SCAN+rVV10": 0.1, "HSE06-D3(BJ)": 0.27, "rev-vdW-DF2": 0.34, "RPBE": 0.83, "ωB97M-V": 0.13}], "agreement": {"margin": 0.03, "all methods but RPBE": {"on_each_member's_sign": {"agree": 3, "disagree": 0}, "on_each_pair's_order": {"agree": 2, "disagree": 0, "too_close_to_tell": 1}}, "all methods": {"on_each_member's_sign": {"agree": 2, "disagree": 1}, "on_each_pair's_order": {"agree": 2, "disagree": 0, "too_close_to_tell": 1}}, "HSE06-D3(BJ) against r²SCAN+rVV10": {"on_each_member's_sign": {"agree": 3, "disagree": 0}, "on_each_pair's_order": {"agree": 2, "disagree": 0, "too_close_to_tell": 1}, "mean_difference": 0.147, "mean_absolute_difference_as_percent_of_the_mean_size": 34.9, "mean_absolute_difference_in_changes_between_members_as_percent_of_their_mean_size": 8.7}, "rev-vdW-DF2 against r²SCAN+rVV10": {"on_each_member's_sign": {"agree": 3, "disagree": 0}, "on_each_pair's_order": {"agree": 2, "disagree": 0, "too_close_to_tell": 1}, "mean_difference": 0.237, "mean_absolute_difference_as_percent_of_the_mean_size": 56.3, "mean_absolute_difference_in_changes_between_members_as_percent_of_their_mean_size": 13.0}, "ωB97M-V against r²SCAN+rVV10": {"on_each_member's_sign": {"agree": 3, "disagree": 0}, "on_each_pair's_order": {"agree": 2, "disagree": 0, "too_close_to_tell": 1}, "mean_difference": 0.00667, "mean_absolute_difference_as_percent_of_the_mean_size": 6.3, "mean_absolute_difference_in_changes_between_members_as_percent_of_their_mean_size": 8.7}, "RPBE against r²SCAN+rVV10": {"on_each_member's_sign": {"agree": 2, "disagree": 1}, "on_each_pair's_order": {"agree": 2, "disagree": 0, "too_close_to_tell": 1}, "mean_difference": 0.637, "mean_absolute_difference_as_percent_of_the_mean_size": 151.6, "mean_absolute_difference_in_changes_between_members_as_percent_of_their_mean_size": 49.3}}}, {"quantity": "the energy of the whole removal from this site by that reagent, in eV", "methods_and_checks": ["A model of a step in thermal atomic layer etching. Materials and reagents are varied systematically, so this pair needn't be a known or workable etch. Each value is the energy of its equation's right side less the left, so a large positive one is a very unfavourable step. What isn't in square brackets is a gas. Each gas is the one written molecule, though some would condense or form dimers, as those of Al and Ga do strongly. Plane-wave PAW DFT, with no zero-point terms. Learned potentials proposed the structures, r²SCAN+rVV10 converged them, and any other method is a single point on those. RPBE has no dispersion term, so can put a state that dispersion binds, as it does a large adsorbed molecule, far too high. This sort missed our check against the temperatures at which chlorosilanes and TiCl₄ begin to etch fluoride powders, which tests only an order. Over 17 cases, the energy of an atom's whole removal from one flat face in r²SCAN+rVV10 put 28 of 38 like pairs (74%) in the measured order, where the mark was 75% and chance gives 50%. Those cases rest on seven slabs, and no other ligand or sort of surface was tested. With two or more ligands on the atom, one search alone can miss a far lower form. "], "members": [{"member": "1", "note": "[surface] + SiBr₄ → [vacancy] + ScF₂Br + SiFBr₃. Its own record lists a doubt.", "r²SCAN+rVV10": 4.08, "HSE06-D3(BJ)": 4.67, "rev-vdW-DF2": 4.0, "RPBE": 3.85, "ωB97M-V": 4.13}, {"member": "2", "note": "[surface] + 2 SiBr₄ → [vacancy] + ScFBr₂ + 2 SiFBr₃. Its own record lists a doubt.", "r²SCAN+rVV10": 3.64, "HSE06-D3(BJ)": 4.31, "rev-vdW-DF2": 3.68, "RPBE": 3.54, "ωB97M-V": 3.71}, {"member": "3", "note": "[surface] + 3 SiBr₄ → [vacancy] + ScBr₃ + 3 SiFBr₃. Its own record lists a doubt.", "r²SCAN+rVV10": 3.21, "HSE06-D3(BJ)": 3.95, "rev-vdW-DF2": 3.37, "RPBE": 3.27, "ωB97M-V": 3.34}], "agreement": {"margin": 0.03, "all methods but RPBE": {"on_each_member's_sign": {"agree": 3, "disagree": 0}, "on_each_pair's_order": {"agree": 3, "disagree": 0}}, "all methods": {"on_each_member's_sign": {"agree": 3, "disagree": 0}, "on_each_pair's_order": {"agree": 3, "disagree": 0}}, "HSE06-D3(BJ) against r²SCAN+rVV10": {"on_each_member's_sign": {"agree": 3, "disagree": 0}, "on_each_pair's_order": {"agree": 3, "disagree": 0}, "mean_difference": 0.667, "mean_absolute_difference_as_percent_of_the_mean_size": 18.3, "mean_absolute_difference_in_changes_between_members_as_percent_of_their_mean_size": 17.2}, "rev-vdW-DF2 against r²SCAN+rVV10": {"on_each_member's_sign": {"agree": 3, "disagree": 0}, "on_each_pair's_order": {"agree": 3, "disagree": 0}, "mean_difference": 0.04, "mean_absolute_difference_as_percent_of_the_mean_size": 2.6, "mean_absolute_difference_in_changes_between_members_as_percent_of_their_mean_size": 27.6}, "ωB97M-V against r²SCAN+rVV10": {"on_each_member's_sign": {"agree": 3, "disagree": 0}, "on_each_pair's_order": {"agree": 3, "disagree": 0}, "mean_difference": 0.0833, "mean_absolute_difference_as_percent_of_the_mean_size": 2.3, "mean_absolute_difference_in_changes_between_members_as_percent_of_their_mean_size": 9.2}, "RPBE against r²SCAN+rVV10": {"on_each_member's_sign": {"agree": 3, "disagree": 0}, "on_each_pair's_order": {"agree": 3, "disagree": 0}, "mean_difference": -0.09, "mean_absolute_difference_as_percent_of_the_mean_size": 3.6, "mean_absolute_difference_in_changes_between_members_as_percent_of_their_mean_size": 33.3}}}]}